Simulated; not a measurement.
{"formula": "Mg8Au", "space_group": "I4/mmm", "property": "optical response and colour of a metal", "method": {"name": "r²SCAN", "program": "dft", "known_error": "In our tests on 21 metals, its reflectance near 633 nm missed the measured one by 4 percentage points in the median, but by 19 to 28 in copper, TiN and AuAl₂, and in an earlier test by 38 in VN."}, "notes": ["The spectrum is that of independent particles, without local fields or spin–orbit coupling. The free electrons' damping isn't calculated, but taken as 0.1 eV. The transitions between bands are smeared by 0.1 eV, and their lifetimes, which would smooth peaks and dips, are left out.", "A reflectance is a flat surface's at normal incidence, and the colour is that of its mirror reflection in daylight. They and ε are means over polarisations. The film is free-standing and has that mean ε, and the sunlight is AM1.5G. The sphere is far smaller than the wavelength, and a value for a range is a mean over photon energy.", "The lowest plasmon is taken as the first energy at which ε₁ rises through zero with an ε₂ under 2, or under 5 if that zero is sharp. The strongest peak of energy loss can lie far higher. Over 8 eV ε₁ often grazes zero, so the plasmon can be many eV wide, and another zero could have counted. Its energy hasn't been tested against measurement."], "structure": {"cell": {"a": 9.669, "c": 4.02}, "sites": [["Mg", "8h", 0.343, 0.343, 0], ["Mg", "8i", 0.3295, 0, 0], ["Au", "2a", 0, 0, 0]], "relaxed_in": "r²SCAN", "starting_structure": "a calculated one from the Alexandria database"}, "values": {"unscreened_plasma_energy_of_free_electrons_eV": 6.68, "least_unscreened_plasma_energy_over_polarisations_eV": 6.32, "polarisation_of_plasmon_and_onset": "along c", "lowest_plasmon_eV": 10.71, "interband_onset_eV": null, "reflectance_percent": {"450 nm": 88, "550 nm": 88, "633 nm": 86, "650 nm": 86}, "permittivity_at_633_nm": {"ε1": -32, "ε2": 16}, "interband_ε2": {"0.5 eV": 110, "0.75 eV": 76, "1 eV": 50, "1.25 eV": 41, "1.5 eV": 39, "2 eV": 14, "3 eV": 3.3, "5 eV": 0.93}, "plasmonic_quality_−ε1/ε2_at_633_nm": 2.0, "colour_CIELAB": {"L*": 95, "a*": 0, "b*": 0, "C*": 1}, "sunlight_absorbed_by_an_opaque_piece_percent": 15, "daylight_through_a_10_nm_film_percent": 20, "width_of_hyperbolic_range_eV": 0.0, "absorption_of_a_small_sphere_in_water_um2_per_um3": {"400 to 700 nm": 5.8, "700 to 1350 nm": 1.9}, "mean_interband_ε2_from_800_to_2500_nm": 60}, "ground_state": {"method": "r²SCAN", "program": "dft", "energy_above_hull_meV_per_atom": 66, "magnetic_order": "none"}, "notes_on_the_results": {"notes": ["The free electrons' plasma energy is 6.68 eV (6.3 across c and 7.3 along c). The plasmon is given for light polarised along c, where the crystal conducts best. With the transitions between bands, the lowest plasmon lies at 10.71 eV, where that polarisation's ε₁ rises through zero and ε₂, with the free electrons' part, is 0.44.", "For light polarised along c, the ε₂ of the transitions between bands is already over 1 at 0.3 eV, the lowest energy that is looked at, so no onset is given. But it falls under 1 higher up. Counting only energies below 5 eV, it stays there longest from 4.32 eV, and that stretch lasts up to 19 eV, as far as is looked. A clear window, in which it stays under 1 just above the plasmon, is looked for only where the plasmon lies under 5 eV.", "At 633 nm, depending on the polarisation, it reflects 86% across c and 88% along c, a contrast of 3 points by the unrounded values.", "Between 0.5 and 5 eV, a small sphere of it in water absorbs with its most prominent peak at 4.96 eV, where its cross-section for each volume is 559 μm² per μm³ and ε is −3.5 + 0.88i. The sphere's plasmon needs ε₁ near −3.5 and a small ε₂."]}, "run_times": {"this_property": ["r²SCAN single point with independent-particle optics (9 atoms, 375 k-points, 106 bands, k·p interpolation between the k-points): 61 s on 4 vCPUs (AMD EPYC)."]}}